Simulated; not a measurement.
{"formula": "HfZr2Ni4Bi2Sb2", "space_group": "I-42m", "property": "refractive index and optical absorption", "method": {"name": "r²SCAN by independent particles, moved to HSE06's gap, without excitons, local fields, phonons or spin–orbit coupling", "program": "dft", "known_error": "In our tests on 54 crystals with direct gaps over 1.2 eV, it missed the refractive index measured below the gap by 3% on average, while Abbe numbers were about a quarter too high, and absorption near the edge was often only half the measured."}, "notes": ["If p, d or f levels of Bi and Sb form a band edge, spin–orbit coupling mixes them, which can brighten a weak or forbidden transition, though not one that parity forbids.", "The onsets share the error of HSE06's gap. In our tests on eight compounds of Cr, Fe, Co or Ni without moments, HSE06's gap was always wider than the measured one, by 0.5 to 2.3 eV, about as much as it lay above plain r²SCAN's.", "Coordinates of k are in the reciprocal axes of the conventional cell.", "The remaining notes are on the crystal's structure and ground state.", "Without spin–orbit coupling, the gap in r²SCAN of a compound of Pb, Bi or Po can be far wider than the real one, as it is in PbTe and Bi₂Te₃."], "caution": "Some of these results are doubtful; see the notes after them.", "values": {"refractive_index_at_long_wavelengths": 4.23, "electronic_permittivity": 17.9, "refractive_index_at_589_nm": 5.48, "refractive_index_at_589_nm_by_polarisation": {"across c": 5.42, "along c": 5.69}, "birefringence_at_long_wavelengths": 0.018, "birefringence_at_589_nm": 0.271, "abbe_number": null, "onset_of_direct_absorption_at_1_per_μm_eV": 1.39, "onset_above_band_gap_eV": 0.86, "onset_of_direct_absorption_at_10_per_μm_eV": 1.69, "direct_absorption_at_589_nm_per_μm": 50, "efficiency_of_an_ideal_solar_cell_0.5_μm_thick_by_direct_absorption_percent": 7.5}, "structure": {"cell": {"a": 6.109, "c": 12.193}, "sites": [["Hf", "2a", 0, 0, 0], ["Zr", "4d", 0, 0.5, 0.25], ["Ni", "8i", 0.2371, 0.2371, 0.1327], ["Bi", "4c", 0, 0.5, 0], ["Sb", "4e", 0, 0, 0.2616]], "relaxed_in": "r²SCAN", "starting_structure": "a calculated one from the Open Quantum Materials Database"}, "ground_state": {"method": "r²SCAN", "program": "dft", "energy_above_hull_meV_per_atom": 0, "magnetic_order": "none"}, "notes_on_the_results": {"notes": ["Every transition is moved up by 0.23 eV, which makes the least direct gap 1.38 eV, as in HSE06. The band gap in HSE06 is 0.52 eV, and without phonons nothing is absorbed between the two.", "The transition across r²SCAN's least direct gap, at a point near k = (0.33, 0, 1), is forbidden or nearly so: its Kane energy 2|p|²/m is under 0.01 eV. The first transition at that point whose mean Kane energy is 1 eV or more lies 1.10 eV higher.", "The polarisations' onsets lie close together: their spread, from where one reaches 1 per μm to where all do, is 0.03 eV.", "Up to 8 eV, the mean ε₂, smoothed, has a peak of 26 at 2.3 eV.", "Light of 589 nm lies above the direct gap, so the index there is the real part of a complex one, which we haven't tested and which can change fast with the wavelength. The mean index doesn't rise from 656 nm to 486, where it is 5.75 and 4.27, so it has no Abbe number.", "Sunlight (AM1.5G) offers 66.1 mA/cm² above the band gap of 0.52 eV, of which a film 500 nm thick on a mirror, with no reflection at its front, absorbs 33.2 by direct transitions. With only the radiative loss of a perfect absorber with that gap, a film's efficiency would be 7.5%. With so indirect a gap a real film also absorbs with a phonon's help, as silicon does, and could be far more efficient.", "Spin–orbit coupling, which is left out, narrows the least direct gap by 0.08 eV, and may move the onsets by as much."]}, "run_times": {"this_property": ["HSE06 single point with band energies (11 atoms, 75 k-points, bands at 8 k-points): 74 s on 16 vCPUs (AMD EPYC).", "r²SCAN single point with independent-particle optics, 2 runs (11 atoms, 147 k-points): 80 s (1 k-point for the optics, 52 empty bands) and 9.8 min (79 empty bands) on 4 vCPUs.", "Together these used 64 vCPU-minutes."]}}